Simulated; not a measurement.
{"formula": "Y2ScIn2", "space_group": "Immm", "property": "relaxed structure and formation energy", "method": {"name": "r²SCAN", "program": "dft", "known_error": "On alloys and other crystals with few anions or none in our tests, it missed measured formation enthalpies by 0.05 eV per atom and volumes by 1.5% on average. Its competing phases and elements may have used any of our builds. Put on one zero, their energies agreed within 0.13 meV per atom in nine of ten, but about one magnetic run in fifty ended in another state."}, "notes": ["A learned potential took the relaxation's first steps, and DFT finished it. No distortion of lower symmetry was looked for, except any that an order of spins or orbitals brings, so the crystal may be unstable against one.", "The hull is built from a list of measured and predicted phases of these elements, in the same method. Most of those were relaxed by a learned potential and then loosely by DFT, which in a few left the potential's cell as it was.", "In our tests the cohesive energies of 22 transition metals missed by 0.4 eV per atom on average, and a compound carries its elements' errors in proportion.", "The states at the Fermi level are averaged over about 0.1 eV.", "The formation energy is relative to hcp Y (ferromagnetic in r²SCAN, unlike the real metal; the moments lower that metal by about 40 meV per Y atom), hcp Sc (ferromagnetic in r²SCAN, unlike the real metal; the moments lower that metal by about 40 meV per Sc atom) and tetragonal In.", "Our list of phases has no other structure of this formula, so none was compared.", "r²SCAN can give a metal moments that are too large, or that the real one lacks, and can choose the wrong order."], "values": {"formation_energy_eV_per_atom": -0.511, "energy_above_hull_meV_per_atom": 57, "cohesive_energy_eV_per_atom": 3.92, "band_gap_eV": 0.0, "states_at_fermi_level_per_eV_per_atom": 0.55, "unenhanced_sommerfeld_coefficient_mJ_per_K2_per_mol_of_atoms": 1.3, "density_g_per_cm3": 5.43, "volume_Å3_per_atom": 27.69, "magnetic_order": "ferromagnetic", "kind_of_order_is_decided_in_this_method": true, "net_moment_μB_per_formula_unit": 1.21, "dimensions_of_bonding": 3, "is_polar": false, "nearest_neighbours_Å": {"Sc–In": 2.92, "Y–In": 3.27}, "neighbours": {"Y": "6 In (4 at 3.27 and 2 at 3.33 Å), 4 Sc (2 at 3.61 and 2 at 3.75 Å) and 5 Y (1 at 3.66 and 4 at 4.11 Å)", "Sc": "4 In at 2.92 Å and 8 Y (4 at 3.61 and 4 at 3.75 Å) [distorted icosahedron]", "In": "2 Sc at 2.92 Å, 1 In at 2.92 Å and 6 Y (4 at 3.27 and 2 at 3.33 Å)"}, "lowest_mixture_of_other_formulas": [{"formula": "Y3In2", "space_group": "I4/mcm", "share_of_atoms": 0.571, "formation_energy_eV_per_atom": -0.592, "structure_is_by_analogy": true}, {"formula": "Y2Sc3In4", "space_group": "Pnma", "share_of_atoms": 0.257, "formation_energy_eV_per_atom": -0.575, "structure_is_by_analogy": true}, {"formula": "Sc2In", "space_group": "P6_3/mmc", "share_of_atoms": 0.171, "formation_energy_eV_per_atom": -0.477, "structure_is_from": "the Materials Project"}], "energy_above_that_mixture_meV_per_atom": 57}, "structure": {"cell": {"a": 4.576, "b": 6.542, "c": 9.25}, "sites": [["Y", "4i", 0, 0, 0.3021], ["Sc", "2b", 0, 0.5, 0.5], ["In", "4g", 0, 0.2768, 0]], "relaxed_in": "r²SCAN", "before_relaxation": {"source": "a calculated one from the Alexandria database", "space_group": "Immm", "cell": {"a": 4.655, "b": 6.556, "c": 9.07}, "sites": [["Y", "4i", 0, 0, 0.3016], ["Sc", "2b", 0, 0.5, 0.5], ["In", "4g", 0, 0.2778, 0]]}}, "run_times": {"relaxation_and_ground_state": ["The learned potential PET-MAD, first guess at the structure, which DFT may not use (5 atoms): 11 s on 4 vCPUs (Intel Xeon).", "r²SCAN single point, 8 runs: from 9 s (5 atoms, 256 k-points, light settings) to 37 s (5 atoms, 648 k-points, spin-polarised) on 4 vCPUs (Intel Xeon), summing to 3.3 min.", "r²SCAN single point, 8 runs (spin-polarised): from 7 s (10 atoms, 128 k-points, light settings) to 16 s (20 atoms, 64 k-points, light settings) on 16 vCPUs, summing to 90 s.", "r²SCAN relaxation, 2 runs (spin-polarised): 10 s (5 atoms, 256 k-points, 6 steps) and 13 s (10 atoms, 140 k-points, 5 steps) on 16 vCPUs (AMD EPYC).", "r²SCAN single point with band energies (5 atoms, 648 k-points, bands at 249 k-points, spin-polarised): 11 s on 16 vCPUs (AMD EPYC).", "Together these used 47 vCPU-minutes."]}}